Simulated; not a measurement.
{"step": "AlH(CH3)2* → AlH(CH3)* + CH3*", "covered_by": "Me-amd*, 5 in the cell, or 3.0 a nm²", "abbreviations": {"Me-amd": "N,N'-dimethylacetamidinate, C4H9N2"}, "face": "NiAl(110)", "about": "Part of a network of reactions for the thermal atomic layer deposition of NiAl on itself. The slab was cut from the crystal at rev-vdW-DF2's lattice (a = 2.881 Å), and is 6.2 Å thick, with its lowest 50% of atoms held and Al and Ni outermost. In rev-vdW-DF2 it had the lowest surface energy of 8 endings of 5 low-index faces that aren't polar, each in its smallest cell, at chemical potentials midway between those of the film's equilibria with its two neighbouring solids. In rev-vdW-DF2's tests of this slab with Cl, CO and an adatom, a finer k-mesh than the energies' moved an energy of adsorption by up to 0.02 eV (1.2%), a wider cell (where the site was the same) by 0.01 eV (1.1%), and more held layers by 0.04 eV (2.9%), where the percentages are of those energies' mean size.", "method": "Plane-wave PAW DFT in our DFT code. rev-vdW-DF2 made the structures and vibrations, from starts that learned potentials proposed, and r²SCAN+rVV10, optB88-vdW and RPBE are single points on those structures. optB88-vdW is close kin to rev-vdW-DF2, so their agreement shows little. RPBE has no dispersion, so it binds large fragments too weakly, to the slab and to each other. A star marks what is adsorbed. Energies are electronic, with no zero-point energy unless they say so. PET-MAD ran with D3 dispersion. The slab is Al56Ni56, with its lowest 56 atoms held, in a cell of 1.64 nm² by 25 Å, with a dipole correction. Its k-mesh is 2×2 shifted for structures and 3×3 for energies, which are extrapolated from a Gaussian smearing of 0.2 eV. Each energy had a search for lower electronic states. rev-vdW-DF2's also tested for a magnet, and the other methods have spin only where it found one. In a bond or a structure the slab's atoms are marked (s) and the layer's (l), and z is from the slab's highest atom under the layer alone. Atoms count as bonded within 1.22 times the sum of their covalent radii plus 0.1 Å, and hollows of different stacking aren't told apart. Wavenumbers are with the slab held still, so by the reduced mass the stretch of a bond to one of its atoms is too low, by up to about half where that atom is much the lighter. The layer is held still too, so the stretch of a heavy atom's bond to one of its light atoms can be several times too low. The layer's copies are spectators, and whatever the equation names is added to them. Every structure has that same count, which stay whole on the slab but are arranged anew, and its energy is taken against the layer alone, as its own search arranged it, which needn't be the lowest way. What is added can squeeze the spectators into the rest of a small cell, which can cost more than on a wide face at this coverage. Only a metal atom that is added, bare or in a complex, may bond to spectators, and not if one of its ligands is their like. Any other bond to one counts as another species, and so as another step. Whether such a layer would form, or last at a process's temperature, isn't tested here. Each reactant and product is at its lowest found, in a cell of its own with the whole layer. But AlH(CH3)2* was sought by landing the free molecule, so a lower form may lie behind a barrier. A path may pass through such a form, and the values still count from the given one.", "the_layer_alone_in_rev-vdW-DF2": {"copies_by_their_bonds": {"N to 1 Al (×2)": 3, "N to 1 Al; N to 1 Ni": 2}}, "search": "The learned potential PET-MAD began 18 scans and 40 guesses with the bonds half made, tried tops in 64 further arrangements of the spectators, and refined the lowest. DFT tried 3 of its lowest paths, and a lower one may exist. Moves between sites, of the spectators too, are taken to be faster than the step.", "known_errors": ["Against 15 barriers of small molecules on Ru, Rh, Ir and NiAl, derived from measurements (three are those of functionals that match molecular beams, one of them RPBE), the mean absolute error was 0.41 eV (46% of the mean size) in rev-vdW-DF2, 0.50 (55%) in r²SCAN+rVV10, 0.35 (39%) in optB88-vdW and 0.16 (18%) in RPBE. On average rev-vdW-DF2 put the 7 from the gas 0.56 eV (77%) too low, the 5 splittings on the surface 0.29 eV (31%) too low and the 3 recombinations 0.28 eV (22%) too high. In rev-vdW-DF2, 29 differences between them of over 0.2 eV (0.87 on average) were 58% off, and 86% had the right sign. So rev-vdW-DF2 missed our pass mark (0.2 eV and 25%, with differences under 50% off and 85% right in sign). RPBE met it. Trends between faces are barely tested. No measured case had a halogen, a precursor or a large ligand, or was on Mo or a silicide.", "In all 26 whole reactions that were checked against tabulated enthalpies (of metal halides, carbonyls and RuO₄), all four methods put the way from the gaseous precursor to the film too far uphill, by a mean 1.6 to 1.9 eV a molecule (47% to 57% of the mean size). Their spread doesn't show this error, and how it's shared among the steps is unknown.", "That check is of clean faces. Among spectators only two values were checked, water's binding among O on Ru and CO's barrier to burning among O on Rh (with 0.44 of a layer, against the measured 0.5), and the mean absolute error was 0.18 eV (20% of the mean size) in rev-vdW-DF2, 0.33 (37%) in r²SCAN+rVV10, 0.18 (21%) in optB88-vdW and 0.27 (30%) in RPBE. These are too few for a pass.", "A lower arrangement may exist. A fragment that is no step's reactant has seldom had such a start.", "Of 161 random states and tops on covered faces, a search twice as long from another seed found one lower by over 0.1 eV for 29 (18%), by 1.12 eV at most, and only a higher one for 25. It found one for 1 of the 2 that had none.", "In 14 random cases with no spin in the narrower cells, VASP's r²SCAN+rVV10 gave the saddles' heights over their two ends within 0.008 eV of this program's on average (1.0% of their mean size), and 0.04 eV at worst."], "outcome": "The top is a saddle that was converged on DFT's forces, with a negative curvature along its mode. DFT relaxations from its two sides gave the structures before and after it. Those could stop at 0.05 eV/Å, so either may be a shelf and no true minimum.", "top_above_the_reactants_eV": {"covered": {"rev-vdW-DF2": 0.6, "r²SCAN+rVV10": 0.62, "optB88-vdW": 0.67, "RPBE": 0.4, "range": "0.27 eV, 47% of their mean size (0.07 eV without RPBE)"}, "clean": {"rev-vdW-DF2": 0.39, "r²SCAN+rVV10": 0.31, "optB88-vdW": 0.43, "RPBE": 0.53}}, "top_above_the_free_molecule_eV": {"covered": {"rev-vdW-DF2": -0.35, "r²SCAN+rVV10": -0.81, "optB88-vdW": -0.23, "RPBE": 1.87, "range": "2.68 eV, 329% of their mean size (0.58 eV without RPBE)", "signs": "differ, but only by RPBE's"}, "clean": {"rev-vdW-DF2": -1.4, "r²SCAN+rVV10": -1.78, "optB88-vdW": -1.29, "RPBE": -0.54}}, "top_above_the_products_eV": {"covered": {"rev-vdW-DF2": 1.0, "r²SCAN+rVV10": 1.1, "optB88-vdW": 0.99, "RPBE": 1.08, "range": "0.11 eV, 11% of their mean size (0.11 eV without RPBE)"}, "clean": {"rev-vdW-DF2": 0.11, "r²SCAN+rVV10": 0.2, "optB88-vdW": 0.04, "RPBE": 0.13}}, "reaction_energy_eV": {"covered": {"rev-vdW-DF2": -0.4, "r²SCAN+rVV10": -0.48, "optB88-vdW": -0.32, "RPBE": -0.68, "range": "0.36 eV, 77% of their mean size (0.16 eV without RPBE)", "signs": "agree"}, "clean": {"rev-vdW-DF2": 0.28, "r²SCAN+rVV10": 0.11, "optB88-vdW": 0.39, "RPBE": 0.39}}, "rise_of_the_top_from_the_clean_face_eV": {"rev-vdW-DF2": 1.05, "r²SCAN+rVV10": 0.97, "optB88-vdW": 1.06, "RPBE": 2.41, "range": "1.44 eV, 105% of their mean size (0.09 eV without RPBE)", "signs": "agree"}, "entrance": {"about": "A rough estimate of what it costs to get through the layer. PET-MAD pressed the molecule through the layer onto the slab and lifted it off in several ways, and DFT relaxed only the highest point of the lowest one or two, with the height of its centre held and springs that keep its bonds from stretching far, which can raise it. A point whose layer then moved by over 0.8 Å is passed over, so the easiest way in may be lower. It lay 5.8 Å from the slab. That is no saddle, it includes any rearranging of the layer, and the factor has no entropy. The layer moved by up to 0.5 Å in that relaxation, so a point further in may lie higher.", "above_the_free_molecule_eV": {"r²SCAN+rVV10": 0.05, "optB88-vdW": 0.12, "RPBE": 0.89, "signs": "agree"}, "°C": [200, 300, 400], "log10_Boltzmann_factor": {"rev-vdW-DF2": [-1.7, -1.4, -1.2], "r²SCAN+rVV10": [-0.5, -0.4, -0.4], "optB88-vdW": [-1.2, -1.0, -0.9], "RPBE": [-9.5, -7.8, -6.7], "range": [9.0, 7.4, 6.3], "range_without_RPBE": [1.2, 1.0, 0.8]}}, "rates": {"about": "By transition-state theory, at kT/h over the highest in free energy of the top and the two sides, with no tunnelling, diffusion or count of equivalent paths. Where two fragments meet, a constant is per site, and is to be multiplied by both coverages. The adsorbate's atoms vibrate harmonically on a rigid slab, with imaginary modes and those under 50 cm⁻¹ raised to that, which understates the entropy of what is loosely bound. They leave out the layer's own vibrations and the entropy of its arrangements.", "°C": [200, 300, 400], "forward": {"rev-vdW-DF2_zero_point_change_to_the_top_eV": 0.0, "rev-vdW-DF2_prefactor_over_the_top_at_300_°C_per_s": "9.8e+11", "log10_rate_constant_per_s": {"rev-vdW-DF2": [5.6, 6.7, 7.5], "r²SCAN+rVV10": [5.4, 6.5, 7.3], "optB88-vdW": [4.9, 6.1, 7.0], "RPBE": [7.7, 8.5, 9.0], "range": [2.8, 2.4, 2.0], "range_without_RPBE": [0.7, 0.6, 0.5]}}, "backward": {"rev-vdW-DF2_zero_point_change_to_the_top_eV": -0.01, "rev-vdW-DF2_prefactor_over_the_top_at_300_°C_per_s": "1.3e+13", "log10_rate_constant_per_s": {"rev-vdW-DF2": [2.6, 4.4, 5.7], "r²SCAN+rVV10": [1.5, 3.6, 5.0], "optB88-vdW": [2.7, 4.5, 5.8], "RPBE": [1.7, 3.7, 5.2], "range": [1.2, 0.9, 0.8], "range_without_RPBE": [1.2, 0.9, 0.8]}}, "from_the_gas": {"about": "Of an ideal gas that is trapped at every collision, and then either leaves or takes this step, on 15 sites a nm². It assumes a free way to where the path begins, which may be a ready hole in the layer, so the real chance may be orders of magnitude lower, as by the entrance's factor.", "collisions_per_site_and_s_at_10_Pa": [11000.0, 9600.0, 8900.0], "log10_chance_per_collision_if_the_way_in_is_free": {"rev-vdW-DF2": [-3.8, -4.3, -4.6], "r²SCAN+rVV10": [0.0, -0.4, -1.1], "optB88-vdW": [-5.0, -5.3, -5.4], "RPBE": [-27.4, -23.8, -21.2], "range": [27.4, 23.4, 20.1], "range_without_RPBE": [5.0, 4.9, 4.3]}}}, "in_rev-vdW-DF2": {"apart": {"AlH(CH3)2*": "Al to 1 Al and 2 Ni; H to 1 Ni", "AlH(CH3)*": "Al to 2 Al and 2 Ni; H to 1 Ni; Al to a spectator's N", "CH3*": "C to 1 Al and 2 Ni"}, "along_the_path": {"before": {"eV_against_the_top_on_the_structures_mesh": -0.09, "parting_Al1–C6_Å": 2.05, "bonded": "Al to 1 Al and 2 Ni; H to 1 Ni"}, "top": {"eV_against_the_top_on_the_structures_mesh": 0.0, "parting_Al1–C6_Å": 2.52, "bonded": "Al to 2 Al and 2 Ni; C to 1 Al; H to 1 Ni"}, "after": {"eV_against_the_top_on_the_structures_mesh": -0.24, "parting_Al1–C6_Å": 3.29, "bonded": "Al to 2 Al and 2 Ni; C to 1 Al and 1 Ni; H to 1 Ni; Al to a spectator's N"}}, "at_the_top": {"bonds_to_the_slab_Å": {"Al1–Ni(s)": [2.38, 2.47], "Al1–Al(s)": [2.63, 2.89], "C6–Al(s)": [2.15], "H10–Ni(s)": [1.56]}, "own_bonds_Å": {"Al1–C2": 1.99, "Al1–C6": 2.52, "Al1–H10": 1.83}, "bader_charge_e": -0.03, "bader_charges_e": {"Al1": 1.93, "C2": -0.66, "C6": -0.73}, "work_function_eV": {"the_layer_alone": 2.57, "with_it": 2.67}, "wavenumbers_cm-1": "83i 125 162 180 205 211 236 247 290 360 545 554 609 623 634 686 977 1156 1164 1359 1368 1406 1413 1601 2807 2923 2931 3000 3025 3067", "to_the_nearest_spectators_Å": ["H9–H(l) 1.99", "H8–H(l) 2.53", "H7–C(l) 2.67"], "structure_Å": "Al1 0.00 0.00 1.50; C2 -0.16 -0.10 3.48; H3 0.74 0.32 3.95; H4 -1.01 0.50 3.83; H5 -0.29 -1.13 3.86; C6 -0.84 2.36 1.75; H7 -0.87 3.44 1.47; H8 0.10 2.27 2.32; H9 -1.69 2.21 2.42; H10 1.51 0.94 1.09; Al(s) 1.39 -1.93 -0.16; Al(s) -1.10 1.63 -0.25; Ni(s) -0.91 -0.92 -0.50; Ni(s) 1.37 0.68 -0.44; H(l) -3.14 1.26 3.40; H(l) 2.14 3.64 2.94; C(l) -2.11 5.53 2.56"}}, "notes": ["Some of the clean face's values are from a cell of another width.", "In RPBE the reactant lies above the free molecule at this structure, so barriers and rates from that state mean little there."], "run_times": ["a search for a fragment's layers with the learned potential PET-MAD (232 atoms): 5,653 s on 16 vCPUs (AMD EPYC).", "anneals by molecular dynamics, and relaxations with a learned potential, and not DFT (187 atoms): 115 s on one shared H100.", "relaxations with a learned potential, and not DFT (187 atoms): 2 s on one shared H100.", "rev-vdW-DF2 relaxation of a slab in our DFT code, 5 runs (187 atoms): 407 to 899 s each on 16 vCPUs (AMD EPYC).", "rev-vdW-DF2 single point on a slab in our DFT code, with a search for lower electronic states, 3 runs (187 to 197 atoms): 85 to 990 s each on 16 vCPUs (AMD EPYC, Intel Xeon).", "a search for a fragment's poses with the learned potential PET-MAD (122 atoms): 1,419 s on 16 vCPUs (AMD EPYC).", "a search for a step's saddles with the learned potential PET-MAD, 2 runs (122 to 197 atoms): 935 to 5,621 s each on 16 vCPUs (AMD EPYC).", "a search for a fragment's poses among spectators with the learned potential PET-MAD (197 atoms): 3,674 s on 16 vCPUs (Intel Xeon).", "rev-vdW-DF2 search for a saddle and its ends in our DFT code, with the learned potential PET-MAD choosing the steps (197 atoms): 1,328 s on 16 vCPUs (AMD EPYC).", "r²SCAN+rVV10 single point on a slab in our DFT code, with a search for lower electronic states, 2 runs (187 to 197 atoms): 417 to 981 s each on 16 vCPUs (AMD EPYC, Intel Xeon).", "optB88-vdW single point on a slab in our DFT code, with a search for lower electronic states, 2 runs (187 to 197 atoms): 108 to 218 s each on 16 vCPUs (AMD EPYC, Intel Xeon).", "RPBE single point on a slab in our DFT code, with a search for lower electronic states, 2 runs (187 to 197 atoms): 101 to 106 s each on 16 vCPUs (AMD EPYC, Intel Xeon).", "rev-vdW-DF2 force constants of an adsorbate by finite differences in our DFT code, 2 runs (197 atoms): 879 to 1,721 s each on 16 vCPUs (AMD EPYC, Intel Xeon)."]}